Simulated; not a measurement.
{"formula": "Ag2HgI4", "space_group": "I-4", "property": "Raman spectrum", "method": {"name": "harmonic modes at Γ, from force constants by displacements in r²SCAN+rVV10, and Born charges and Raman tensors by perturbation theory in r²SCAN, with Placzek's formula for a powder's areas at 532 nm and 300 K, off resonance", "program": "The DFT code, with our own scripts for the modes, their symmetries and their areas", "known_error": "In our tests on 40 insulators, half of 110 measured Raman lines were met within 1.4%, and nine in ten within 7%; the line of largest area was the one that is measured strongest in 8 of 10 crystals (whose spectra we took from memory), and no efficiency was set against a measured one."}, "notes": ["Strongest means of largest area. Widths aren't calculated, and a narrow line may stand taller.", "Only a few kinds of bond are examined in naming a mode's motion, so it may also stretch others.", "Polar modes are given at their transverse frequencies, with only the Raman area that is scattered within about 15 cm⁻¹ of those. Their longitudinal and oblique waves scatter at other frequencies, and are left out of the lines, the total and the shares.", "Stability away from Γ wasn't calculated.", "The values leave out spin–orbit coupling.", "The remaining notes are on the crystal's structure and ground state.", "r²SCAN+rVV10 puts Cu's and Ag's filled d levels too high, so such a compound's gap is typically 1 to 2 eV too narrow, and can close.", "With spin–orbit coupling a gap in r²SCAN+rVV10 is usually too narrow, so it needn't be nearer the real one than the gap without."], "caution": "Some of these results are doubtful; see the notes after them.", "values": {"lines_allowed_by_symmetry": 13, "strongest_line_cm-1": 118, "strongest_line_percent_of_area": 53, "strongest_line_efficiency_1e-9_per_cm_per_sr": 3300, "total_efficiency_1e-9_per_cm_per_sr": 6200, "lines": [{"frequency_cm-1": 23, "symmetry": "E", "area_percent_of_strongest": null, "kinetic_energy_and_motion": "Ag 42%, I 41%, Hg 17%"}, {"frequency_cm-1": 30, "symmetry": "B", "area_percent_of_strongest": null, "kinetic_energy_and_motion": "Ag 37%, I 32%, Hg 31%"}, {"frequency_cm-1": 34, "symmetry": "E", "area_percent_of_strongest": null, "kinetic_energy_and_motion": "I 43%, Hg 29%, Ag 28%"}, {"frequency_cm-1": 40, "symmetry": "B", "area_percent_of_strongest": null, "kinetic_energy_and_motion": "Ag 52%, I 39%"}, {"frequency_cm-1": 82, "symmetry": "A", "area_percent_of_strongest": 18, "kinetic_energy_and_motion": "I 100%"}, {"frequency_cm-1": 98, "symmetry": "E", "area_percent_of_strongest": 27, "kinetic_energy_and_motion": "Ag 58%, I 34%; stretches Ag–I"}, {"frequency_cm-1": 103, "symmetry": "B", "area_percent_of_strongest": 10, "kinetic_energy_and_motion": "I 67%, Ag 30%; stretches Ag–I"}, {"frequency_cm-1": 105, "symmetry": "B", "area_percent_of_strongest": 9, "kinetic_energy_and_motion": "Ag 48%, I 34%, Hg 18%; stretches Ag–I"}, {"frequency_cm-1": 107, "symmetry": "A", "area_percent_of_strongest": 7, "kinetic_energy_and_motion": "I 100%; stretches Ag–I"}, {"frequency_cm-1": 112, "symmetry": "E", "area_percent_of_strongest": 6, "kinetic_energy_and_motion": "I 59%, Ag 27%; stretches Ag–I"}, {"frequency_cm-1": 118, "symmetry": "A", "area_percent_of_strongest": 100, "kinetic_energy_and_motion": "I 100%; stretches Hg–I"}, {"frequency_cm-1": 121, "symmetry": "E", "area_percent_of_strongest": 7, "kinetic_energy_and_motion": "I 67%, Ag 22%; stretches Ag–I and Hg–I"}, {"frequency_cm-1": 131, "symmetry": "B", "area_percent_of_strongest": 3, "kinetic_energy_and_motion": "I 73%, Hg 19%; stretches Hg–I"}], "optical_modes_by_where_symmetry_allows_them": {"Raman": "3A", "Raman and infrared": "5B + 5E"}, "mean_electronic_permittivity": 5.24}, "structure": {"cell": {"a": 6.344, "c": 12.636}, "sites": [["Ag", "2a", 0, 0, 0], ["Ag", "2c", 0, 0.5, 0.25], ["Hg", "2b", 0, 0, 0.5], ["I", "8g", 0.23, 0.2703, 0.635]], "relaxed_in": "r²SCAN+rVV10", "starting_structure": "a measured one from the Crystallography Open Database"}, "ground_state": {"method": "r²SCAN+rVV10", "program": "dft", "energy_above_hull_meV_per_atom": 5, "magnetic_order": "none"}, "notes_on_the_results": {"notes": ["Its lines under 50 cm⁻¹ aren't counted among the strongest, in the shares or in the efficiencies. They lie close to the laser's own line, and their areas go nearly as the inverse square of an unsure frequency. As calculated, and in percent of the strongest line above 50 cm⁻¹, those areas are 74 at 23, 21 at 30, 96 at 34 and 11 at 40 cm⁻¹.", "In the vibration at 118 cm⁻¹, with the largest move of an atom taken as 0.1 Å, the first-order changes of length include +0.03 to +0.05 Å for Ag–I (2.82 to 2.83 Å long) and −0.10 Å for Hg–I (2.82 Å long).", "For the three strongest lines above 50 cm⁻¹, the sites with at least 15% of the kinetic energy are: I (100%) in the A line at 118 cm⁻¹; I (34%), Ag2 (31%) and Ag1 (27%) in the E line at 98 cm⁻¹; I (100%) in the A line at 82 cm⁻¹. An element's sites are numbered in the structure's order.", "With a least direct gap of only 1.54 eV in r²SCAN+rVV10, the Raman strengths are rough, and in our test a gap of 1.2 eV gave ZnO the wrong strongest line. They grow fast as a gap narrows, so any error in the gap shows in them, and a laser of 2.33 eV that is near the real gap, or above it, gives other strengths, by resonance."]}, "run_times": {"this_property": ["r²SCAN+rVV10 finite-difference Γ-point phonons with their ground state (7 atoms, 75 k-points): 49 s on 16 vCPUs (AMD EPYC).", "r²SCAN DFPT permittivity and Born charges with their ground state (7 atoms, 75 k-points, further k-points of its own for the field's response): 31 s on 16 vCPUs (AMD EPYC).", "r²SCAN DFPT Raman tensors and χ⁽²⁾ with their ground state (7 atoms, 4×4×4 k-mesh, 6×6×6 k-mesh for the density and further k-points of its own for the field's response): 4.8 min on 16 vCPUs (AMD EPYC).", "Together these used 98 vCPU-minutes."]}}